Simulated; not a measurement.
{"formula": "Li2In2SiSe6", "space_group": "Cc", "property": "point defect", "of": {"defect": "In on Si's site"}, "method": {"name": "r²SCAN+rVV10 supercell at one k-point, searched from several starting structures in PBEsol, corrected for its size, and set against HSE06's band edges", "program": "VASP 6.6.1, with our DFT code for the band edges and the permittivity, and pydefect 0.10.1 for the correction", "known_error": "This sort of defect wasn't checked systematically, but donors' levels deeper than 0.1 eV were 0.4 eV from measured ones on average, and anion vacancies' 0.6 eV, and localised holes were up to 0.8 eV too deep; formation energies were 0.5 eV off for Schottky and Frenkel pairs, nearly all in halides, and a like calculation of neutral oxygen vacancies was 0.8 eV off."}, "notes": ["Charges from +1 to −1 were calculated, in a supercell of 66 atoms whose images lie 12.6 Å apart. There, at one mean-value k-point, away from Γ, VASP relaxed ten defect structures with PBEsol, and then, with r²SCAN+rVV10, the best at each charge that the defect held. A relaxation stops, often at its first step in the second functional, once it is predicted to gain under 4 meV more in the first or 8 meV in the second, and that gain is counted. One that runs out of steps may have up to 50 meV left. The size correction (after Kumagai and Oba) uses a static permittivity of 8.8 to 10.7 by axis.", "The remaining notes are on the crystal's structure and ground state.", "The gap in r²SCAN+rVV10 is typically 20 to 30% too narrow, by our tests."], "caution": "Some of these results are doubtful; see the notes after them.", "structure": {"cell": {"a": 12.67, "b": 7.368, "c": 12.614, "beta": 109.92}, "sites": [["Li", "4a", 0, 0.1016, 0], ["Li", "4a", 0.2102, 0.3007, 0.6654], ["In", "4a", 0.0222, 0.4035, 0.3127], ["In", "4a", 0.3441, 0.0674, 0.0095], ["Si", "4a", 0.2749, 0.2328, 0.2516], ["Se", "4a", 0.0178, 0.2544, 0.4978], ["Se", "4a", 0.1979, 0.2638, 0.0627], ["Se", "4a", 0.2044, 0.0191, 0.8029], ["Se", "4a", 0.2305, 0.4795, 0.335], ["Se", "4a", 0.3959, 0.2364, 0.6222], ["Se", "4a", 0.4635, 0.2485, 0.3021]], "relaxed_in": "r²SCAN+rVV10", "starting_structure": "a measured one from the Crystallography Open Database"}, "values": {"host_band_gap_eV": 2.46, "stable_charges": [1, 0, -1], "transition_levels": [{"charges": "+1/0", "above_valence_band_eV": 0.56, "below_conduction_band_eV": 1.89}, {"charges": "0/-1", "above_valence_band_eV": 0.65, "below_conduction_band_eV": 1.81, "kind": "hole localised at the defect"}], "formation_energy_with_fermi_level_at_valence_band_top_eV": {"+1": 1.25, "0": 1.82, "-1": 2.46}, "formation_energy_with_fermi_level_in_mid_gap_eV": 1.24, "growth_for_these_energies": {"favours_the_defect": "most", "chemical_potentials_from_elements_at_0_K_eV": {"In": -1.7, "Si": -1.62}, "in_equilibrium_with": ["elemental Se", "solid LiInSe₂ from the Materials Project", "solid LiIn₅Se₈ from Alexandria"]}, "opposite_growth": {"chemical_potentials_from_elements_at_0_K_eV": {"In": -0.96, "Si": -0.22}, "in_equilibrium_with": ["solid SiSe₂ (structure by analogy)", "solid LiSiSe₂ (structure by analogy)"], "adds_to_formation_energy_eV": 0.66}, "unpaired_electrons": {"+1": 0, "0": 1, "-1": 0}, "capture_of_a_carrier": {"charge_before": 0, "captures": "electron", "zero_phonon_line_eV": 1.81, "relaxation_energy_eV": 0.43, "mean_phonon_energy_meV": 21, "huang_rhys_factor": 20.0, "classical_barrier_to_nonradiative_capture_eV": 1.11, "emission_peak_if_radiative_eV": 1.38, "emission_width_at_300_K_eV": 0.36}}, "ground_state": {"method": "r²SCAN+rVV10", "program": "our DFT code", "energy_above_hull_meV_per_atom": 0, "magnetic_order": "none"}, "notes_on_the_results": {"notes": ["Aligned by the mean electrostatic potential, HSE06's valence-band top lies 0.32 eV below r²SCAN+rVV10's, and its conduction-band bottom 0.20 eV above r²SCAN+rVV10's, whose gap is 1.94 eV with the supercell's settings. Unless it is said below, a deep level stays put while those edges move, so its depth changes by that edge's shift.", "At the level (0/−1) the hole is localised on a single Se (one with 2 In and 1 Li neighbours). Its energy is taken from the orbital that it empties, in the distorted cell with that orbital filled, since r²SCAN would spread it out, and moves with the valence-band top from r²SCAN to HSE06.", "At a charge of −1, it has 4 Se at 2.50 Å, where Si had 4 Se at 2.26 Å. At a charge of +1, it has 4 Se at 2.44 to 2.72 Å, where Si had 4 Se at 2.26 Å, and lies 0.5 Å off the site, and one Se atom has moved 1.1 Å off its site, and two Se have formed a bond of 2.44 Å. At a charge of 0 the defect has the localised hole. 57% of its orbital is on one Se, with 14% in all on two more Se nearby. The first Se's 2 bonds to In, of 2.49 to 2.57 Å, lengthen by 0.08 Å, and its bond to Li, of 2.63 Å, lengthens by 0.43 Å.", "At a charge of 0 the defect can capture an electron from the conduction-band bottom, which frees 1.81 eV. The atoms then move, by 4.7 amu^½ Å in mass-weighted distance, and give 0.43 eV to phonons, so the emission peaks at 1.38 eV. Of that relaxation, 0.13 eV is the correction for the cell's size, mostly for the ions' polarisation beyond it. The motion and its forces are only those within the cell. By the forces that set off that motion, the phonons' mean energy is 21 meV, and so the Huang–Rhys factor is 20. That makes the band 0.22 eV wide at half its height in the cold, and 0.36 eV at 300 K. The two states' parabolas cross 1.1 eV up, which is the classical barrier to capture without light. Any error in HSE06's gap passes into these energies. Stiff modes rule the phonons' mean energy, so the Huang–Rhys factor is a lower bound. In our tests in GaN, this method's emission peaks were 0.15 to 0.9 eV too low.", "The charge 0 is stable by only 0.04 eV, which is within this method's error, so it may not be stable at all. This In has no valence electron left to give once the defect's charge is −1, so at +1 the further holes are on the host's atoms. Only the nearest neighbours are listed, so longer bonds may be left out. HSE06 often makes so wide a gap too narrow, by a few tenths of an eV or, in the widest, by over 2 eV, so levels may lie further from one edge or both than is given, and one just inside the true gap may be missed. The edges' error also passes into the formation energies of charged states, and of those with a shallow or localised carrier."]}, "run_times": {"this_property": ["Our DFT code, r²SCAN single point (22 atoms, 24 k-points): 23 s on 4 vCPUs (AMD EPYC).", "Our DFT code, r²SCAN single point (22 atoms, 75 k-points): 15 s on 16 vCPUs (AMD EPYC).", "Our DFT code, r²SCAN single point with band energies (22 atoms, 24 k-points, bands at 54 k-points): 36 s on 16 vCPUs (Intel Xeon).", "Our DFT code, r²SCAN single point with band energies (22 atoms, 24 k-points, bands at 5 k-points): 22 s on 4 vCPUs (AMD EPYC).", "Our DFT code, HSE06 single point (22 atoms, 24 k-points): 2.8 min on 32 vCPUs (Intel Xeon).", "Our DFT code, r²SCAN single point with band energies (22 atoms, 32 k-points, bands at 4 k-points): 57 s on 4 vCPUs (Intel Xeon).", "Our DFT code, r²SCAN DFPT Γ-point phonons, permittivity and Born charges with their ground state (22 atoms, 30 k-points, further k-points of its own for the field's response): 7.0 min on 16 vCPUs (Intel Xeon).", "pydefect, finite-size charge corrections, 16 runs: 2 to 3 s each on 4 vCPUs (Intel Xeon), summing to 33 s.", "Its runs, timed or not, include those on the perfect crystal, and any on an element, but not those behind its hull of competing phases."]}}